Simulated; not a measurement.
{"formula": "YNiP", "space_group": "P-6m2", "property": "optical response and colour of a metal", "method": {"name": "r²SCAN", "program": "dft", "known_error": "In our tests on 21 metals, its reflectance near 633 nm missed the measured one by 4 percentage points in the median, but by 19 to 28 in copper, TiN and AuAl₂, and in an earlier test by 38 in VN."}, "notes": ["The spectrum is that of independent particles, without local fields or spin–orbit coupling. The free electrons' damping isn't calculated, but taken as 0.1 eV. The transitions between bands are smeared by 0.1 eV, and their lifetimes, which would smooth peaks and dips, are left out.", "A reflectance is a flat surface's at normal incidence, and the colour is that of its mirror reflection in daylight. They and ε are means over polarisations. The film is free-standing and has that mean ε, and the sunlight is AM1.5G. The sphere is far smaller than the wavelength, and a value for a range is a mean over photon energy. The dip is the lowest clear local minimum from 390 to 750 nm, and its place is only rough.", "The lowest plasmon is taken as the first energy at which ε₁ rises through zero with an ε₂ under 2, or under 5 if that zero is sharp. The strongest peak of energy loss can lie far higher. Over 8 eV ε₁ often grazes zero, so the plasmon can be many eV wide, and another zero could have counted. Its energy hasn't been tested against measurement."], "values": {"unscreened_plasma_energy_of_free_electrons_eV": 4.15, "least_unscreened_plasma_energy_over_polarisations_eV": 3.67, "polarisation_of_plasmon_and_onset": "across c", "lowest_plasmon_eV": 16.97, "interband_onset_eV": null, "reflectance_percent": {"450 nm": 26, "550 nm": 41, "633 nm": 56, "650 nm": 57}, "permittivity_at_633_nm": {"ε1": -3.1, "ε2": 11}, "dip_in_reflectance": {"wavelength_nm": 420, "reflectance_percent": 23}, "interband_ε2": {"0.5 eV": 30, "0.75 eV": 4.6, "1 eV": 14, "1.25 eV": 16, "1.5 eV": 16, "2 eV": 10, "3 eV": 4.9, "5 eV": 9.0}, "plasmonic_quality_−ε1/ε2_at_633_nm": 0.27, "colour_CIELAB": {"L*": 71, "a*": 6, "b*": 22, "C*": 23}, "sunlight_absorbed_by_an_opaque_piece_percent": 52, "daylight_through_a_10_nm_film_percent": 46, "width_of_hyperbolic_range_eV": 0.0, "absorption_of_a_small_sphere_in_water_um2_per_um3": {"400 to 700 nm": 23, "700 to 1350 nm": 6.1}, "mean_interband_ε2_from_800_to_2500_nm": 14}, "structure": {"cell": {"a": 3.863, "c": 3.923}, "sites": [["Y", "1a", 0, 0, 0], ["Ni", "1d", "1/3", "2/3", 0.5], ["P", "1f", "2/3", "1/3", 0.5]], "relaxed_in": "r²SCAN", "starting_structure": "a calculated one from the Alexandria database"}, "ground_state": {"method": "r²SCAN", "program": "dft", "energy_above_hull_meV_per_atom": 0, "magnetic_order": "none"}, "notes_on_the_results": {"notes": ["The free electrons' plasma energy is 4.15 eV (4.4 across c and 3.7 along c). The plasmon is given for light polarised across c, where the crystal conducts best. That polarisation's ε₁ first rises through zero at 0.92 eV, but with an ε₂ of 18 that is too damped to count as a plasmon. The lowest zero that is sharp, or has little loss, is the plasmon at 16.97 eV. By axis, the lowest plasmons are: none under 8 eV (a zero at 0.92 eV is too damped) across c and 0.88 eV along c.", "Up to 8 eV, the mean ε₂ of the transitions between bands has local peaks of 30 at 0.5 eV, 19 at 1.7 eV, 10 at 4.4 eV and 9.2 at 7.4 eV. For light polarised across c, the ε₂ of the transitions between bands is already over 1 at 0.3 eV, the lowest energy that is looked at, so no onset is given. A clear window, in which it stays under 1 just above the plasmon, is looked for only where the plasmon lies under 5 eV.", "At 633 nm, by axis, ε is −7.1 + 9.4i across c and 4.9 + 15i along c. Depending on the polarisation, it reflects 61% across c and 45% along c, a contrast of 17 points by the unrounded values.", "Between 0.5 and 5 eV, a small sphere of it in water absorbs with its most prominent peak at 2.23 eV, where its cross-section for each volume is 30 μm² per μm³ and ε is −1.8 + 5.8i for the polarisation that absorbs most. By 5 eV that cross-section has risen further, to 43. The sphere's plasmon needs ε₁ near −3.5 and a small ε₂.", "From 1.54 eV to 2.40 eV, ε₁ is negative for one polarisation and positive for another, and that is the widest of several such stretches. But to count as hyperbolic it has to be larger in size than ε₂ in both, and no such range is 0.05 eV wide. Within that stretch it comes nearest at 1.81 eV, where ε is −8.5 + 16i across c and 8.6 + 17i along c."]}, "run_times": {"this_property": ["r²SCAN single point with independent-particle optics (3 atoms, 11×11×11 k-mesh, 44 bands, k·p interpolation between the k-points): 47 s on 4 vCPUs (Intel Xeon)."]}}